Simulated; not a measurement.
{"formula": "BiCo(PO4)2", "space_group": "P-3m1", "property": "Bader charges", "method": {"name": "r²SCAN+U (U = 2.3 eV on Co), with Bader's analysis of the density", "program": "our DFT code", "known_error": "In our tests on over 100 crystals, our DFT code's and VASP's mean charges of an element differed by 0.01 e in the median, and by about 0.3 e at most, in perchlorates, where our DFT code's match a calculation with all the electrons."}, "notes": ["A Bader charge is not an oxidation state: in a salt it's usually smaller, and in an alloy it also counts how the atoms share the space.", "Our own script averages the atoms' charges, and gives any maximum of the density on a bond between two like atoms of a non-metal or metalloid to those atoms.", "The values leave out spin–orbit coupling.", "The remaining notes are on the crystal's structure and ground state.", "In our tests on oxides, the gap in r²SCAN with a U missed measured ones by 0.5 eV on average, and was about as often too wide as too narrow.", "r²SCAN+U can choose the wrong magnetic order, or give one to a crystal that really has none."], "structure": {"cell": {"a": 5.119, "c": 6.54}, "sites": [["Bi", "1a", 0, 0, 0], ["Co", "1b", 0, 0, 0.5], ["P", "2d", "1/3", "2/3", 0.23], ["O", "2d", "1/3", "2/3", 0.9971], ["O", "6i", 0.1687, 0.8313, 0.3046]], "relaxed_in": "r²SCAN+U (U = 2.3 eV on Co)", "starting_structure": "a calculated one from the Alexandria database"}, "values": {"mean_charges_e": {"Bi": 2.15, "Co": 1.9, "P": 3.89, "O": -1.48}, "mean_basin_volumes_Å3": {"Bi": 16.9, "Co": 7.5, "P": 2.7, "O": 14.6}}, "ground_state": {"method": "r²SCAN+U", "program": "our DFT code", "energy_above_hull_meV_per_atom": 103, "magnetic_order": "antiferromagnetic", "kind_of_order_is_decided_in_this_method": false}, "run_times": {"this_property": ["Our DFT code, r²SCAN+U single point with Bader charges (24 atoms, 120 k-points, spin-polarised): 35 s on 16 vCPUs (AMD EPYC)."]}}